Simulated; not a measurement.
{"material": "amorphous Si₆₄Ta₃₆ oxide", "family": "silicate, aluminate and oxynitride glasses", "design": {"Al": 0, "Mg": 0, "Sr": 0, "La": 0, "Y": 0, "Sc": 0, "Ta": 36, "Ti": 0, "nitrogen": 0}, "nominal_atomic_percent": {"Si": 20.13, "Ta": 11.32, "O": 68.55}, "method": "A learned potential (a NEP fitted to r²SCAN) cooled 16 melts of about 401 atoms from 3804 K at 7 K/ps in LAMMPS. Anions were kept from pairing in the melts, and any percentage of N in the name is of the anions. The densities and neighbours are the potential's, at 300 K, over the 16 that stayed amorphous. The mean coordination counts the anions around a cation, which lie within 2.1 Å of Si and 2.6 Å of Ta. The neighbours are counted in the same way. The rest are means over small cells, which the potential quenched faster. r²SCAN in the DFT code relaxed the atoms without spin, in a cell whose volume the potential had set, and HSE06 was run on the result. A gap lies between a cell's highest filled and lowest empty levels at Γ, so tail and defect states count. The formation energy is from the elements' crystals and O₂ and N₂ molecules, with no correction. The quench is many orders of magnitude faster than any real melt's, and the glass has no hydrogen or pores, so a deposited film may be denser or lighter. This composition may crystallise or unmix when it is really melted.", "check_against_measurements": {"summary": "This method's density was compared with 56 measurements on bulk silicate, aluminate and oxynitride glasses, of which 23 were new after the potential's last refit. It was 4% low on average and 11% low at worst, in the only glass with Ta, and a change between two glasses was off by 3.7% (root mean square). Only one glass had Ti, and every one with nitrogen also had Mg, Sr, Sc, Y or La. The number density is the same quantity over the known mean mass, so it has the same errors. No deposited film was compared, and nor was any gap, formation energy or coordination number.", "properties": {"density": {"bar": "met", "least_change_taken_as_resolved": "8%"}, "number density": {"bar": "met", "least_change_taken_as_resolved": "8%"}}}, "density_g_per_cm3": {"mean": 3.914, "standard_error": 0.022}, "atoms_per_nm3": {"mean": 63.521, "standard_error": 0.345}, "mean_coordination": {"mean": 4.434, "standard_error": 0.006}, "formation_energy_ev_per_atom": {"mean": -2.923, "standard_error": 0.007}, "r2scan_gap_ev": {"mean": 4.106, "standard_error": 0.063}, "hse06_gap_ev": {"mean": 5.264, "standard_error": 0.063}, "each_glass_density_g_per_cm3": [3.994, 4.062, 4.057, 3.963, 3.887, 3.747, 3.919, 3.949, 3.951, 3.859, 3.99, 3.796, 3.846, 3.898, 3.874, 3.836], "neighbours": {"Si": {"O": {"number": 4.001, "distance_angstrom": 1.625}}, "Ta": {"O": {"number": 5.205, "distance_angstrom": 1.955}}}, "small_cells": {"asked": 6, "relaxed": 6, "with_hse06": 6, "whose_relaxation_ended_early": 0, "with_crystalline_order": 0}, "run_times": ["a learned potential's quench at 7 K/ps in LAMMPS, 4 melts to a run, 4 runs (397 to 404 atoms): 2,920 to 4,654 s each on 4 vCPUs (AMD EPYC, Intel Xeon).", "a learned potential's quench of 6 small cells in LAMMPS (83 atoms): 178 s on 4 vCPUs (AMD EPYC).", "r²SCAN relaxation, 6 runs (76 to 83 atoms): 36 to 100 s each on 16 vCPUs (AMD EPYC, Intel Xeon).", "r²SCAN single point, 6 runs (76 to 83 atoms): 5 to 16 s each on 16 vCPUs (AMD EPYC, Intel Xeon).", "HSE06 single point, 6 runs (76 to 83 atoms): 12 to 35 s each on 16 vCPUs (AMD EPYC, Intel Xeon)."]}